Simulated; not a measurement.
{"formula": "Gd5CuBi3", "space_group": "P6_3/mcm", "property": "Mössbauer parameters", "of": {"nucleus": "155Gd"}, "method": {"name": "r²SCAN+rVV10", "program": "dft", "known_error": "In our tests its isomer shifts missed 17 measured ones by 0.02 mm/s on average, of a range of 0.7."}, "notes": ["The parameters are for atoms at rest. Velocities are for the γ ray of 86.5 keV. The coupling is eQVzz, for the ground level's tabulated quadrupole moment Q of +1270 mb (Stone, IAEA, INDC(NDS)-0833, 2021). A site's number counts its element's sites in the structure's order.", "The isomer shift is against a source in SmPd₃, from the density at the nucleus by a straight line that is fitted to the measured shifts of 17 sites. Thirteen of those sites are in closely related silicides, and none is in an oxide. In our tests on three metals, Vzz was 0.4 to 1.6 times the measured one.", "Spin–orbit coupling is left out, which can move the gradients at and beside Gd and Bi. In our tests it moved some heavy elements' by next to nothing, and Bi's in Bi₂Se₃ by over half.", "The gradients are those of the magnetic state, whose order, uneven filling of the orbitals or slight distortion can give a site a gradient or an asymmetry that the structure's symmetry forbids."], "caution": "The crystal's structure or ground state is in some doubt; see the notes after the results.", "values": {"sites": {"Gd1": {"isomer_shift_mm_per_s": 0.47, "quadrupole_coupling_mm_per_s": 1.16, "Vzz_1e21_V_per_m2": 2.63, "asymmetry": 0, "Vzz_axis": "along c (towards a neighbouring Gd)"}, "Gd2": {"isomer_shift_mm_per_s": 0.5, "quadrupole_coupling_mm_per_s": -1.5, "Vzz_1e21_V_per_m2": -3.4, "asymmetry": 0.74, "Vzz_axis": "at right angles to c"}}, "mean_isomer_shift_mm_per_s": 0.49}, "structure": {"cell": {"a": 9.345, "c": 6.464}, "sites": [["Gd", "4d", "1/3", "2/3", 0], ["Gd", "6g", 0.2567, 0, 0.25], ["Cu", "2b", 0, 0, 0], ["Bi", "6g", 0.6138, 0, 0.25]], "relaxed_in": "r²SCAN+rVV10", "starting_structure": "a calculated one from the Materials Project"}, "ground_state": {"method": "r²SCAN+rVV10", "program": "dft", "energy_above_hull_meV_per_atom": 0, "magnetic_order": "ferromagnetic"}, "notes_on_the_results": {"notes": ["No hyperfine field is given, since in our tests at Eu and Gd its contact part was 3 to 8 times the whole measured field.", "The remaining notes are on the crystal's structure and ground state.", "r²SCAN+rVV10 can choose the wrong magnetic order in a metal."]}, "run_times": {"this_property": ["r²SCAN+rVV10 single point with electric field gradients, 2 runs (18 atoms, spin-polarised): 98 s (216 k-points) and 2.7 min (490 k-points) on 16 vCPUs (AMD EPYC)."]}}